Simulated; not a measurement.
{"series": "Ions by the loss of CH3 from β-diketones and their imines, in the gas", "what_changes": "the molecule", "about": "These values are gathered from the members' own records, and the series may have further members that aren't given here. A pair of members is compared in the methods that have both. The methods disagree on it if two put it in opposite orders, each by more than any stated margin, and it's otherwise too close to tell if one is within that margin. Signs are counted likewise. A percentage is null where the mean size is within the margin. Agreement between methods doesn't show that they're right.", "quantities": [{"quantity": "the threshold at 0 K of dissociative attachment, with the electron on what is lost, in eV", "methods_and_checks": ["A threshold is the least energy that an electron has to bring for the parts at rest, with no barrier or resonance calculated, and a negative one means that the step gives out energy. Single points in PySCF, in a triple-zeta basis with diffuse functions (quadruple zeta for CCSD(T)), on ωB97X-D3(BJ) structures, with a shared spin–orbit shift and, unless the value is vertical, zero-point energy. A member may never have been made. Each ion has the lowest form that any start reached. Other isomers weren't searched for, and may lie lower. Thresholds of attachment aren't checked against measurements."], "members": [{"member": "e⁻ + Hacac → CH3C(OH)CHCO + CH3⁻", "ωB97M-V": 3.75, "PBE0-D3(BJ)": 3.82, "r²SCAN-D4": 3.67, "B2GP-PLYP-D3(BJ)": 3.74, "CCSD(T)": 3.72}, {"member": "e⁻ + Htfac → CF3C(OH)CHCO + CH3⁻", "ωB97M-V": 3.83, "PBE0-D3(BJ)": 3.9, "r²SCAN-D4": 3.74, "B2GP-PLYP-D3(BJ)": 3.81}, {"member": "e⁻ + Hthd → (CH3)2CC(OH)CHC(O)C(CH3)3 + CH3⁻", "ωB97M-V": 3.11, "PBE0-D3(BJ)": 3.04, "r²SCAN-D4": 2.84, "B2GP-PLYP-D3(BJ)": 3.15}, {"member": "e⁻ + Hacnac → CH3C(O)CHC(CH3)NH + CH3⁻", "ωB97M-V": 3.32, "PBE0-D3(BJ)": 3.45, "r²SCAN-D4": 3.27, "B2GP-PLYP-D3(BJ)": 3.45, "CCSD(T)": 3.25}, {"member": "e⁻ + Hacnac → CH3NHC(CH3)CHCO + CH3⁻", "ωB97M-V": 3.63, "PBE0-D3(BJ)": 3.68, "r²SCAN-D4": 3.52, "B2GP-PLYP-D3(BJ)": 3.62, "CCSD(T)": 3.6}, {"member": "e⁻ + Hnacnac → CH3NC(CH3)CHC(CH3)NH + CH3⁻", "note": "In the reference determinant of B2GP-PLYP-D3(BJ), CH3NC(CH3)CHC(CH3)NH is a mixture of spins (⟨S²⟩ is 0.92, against 0.75 for a pure doublet), which makes B2GP-PLYP-D3(BJ) less sure.", "ωB97M-V": 3.07, "PBE0-D3(BJ)": 3.2, "r²SCAN-D4": 3.0, "B2GP-PLYP-D3(BJ)": 3.24, "CCSD(T)": 3.02}, {"member": "e⁻ + Hnacnac → CH3NHCCHC(CH3)NCH3 + CH3⁻", "ωB97M-V": 4.25, "PBE0-D3(BJ)": 4.3, "r²SCAN-D4": 4.1, "B2GP-PLYP-D3(BJ)": 4.28, "CCSD(T)": 4.22}], "agreement": {"margin": 0.05, "all methods": {"on_each_member's_sign": {"agree": 7, "disagree": 0}, "on_each_pair's_order": {"agree": 20, "disagree": 0, "too_close_to_tell": 1}}, "PBE0-D3(BJ) against ωB97M-V": {"on_each_member's_sign": {"agree": 7, "disagree": 0}, "on_each_pair's_order": {"agree": 20, "disagree": 0, "too_close_to_tell": 1}, "mean_difference": 0.0614, "mean_absolute_difference_as_percent_of_the_mean_size": 2.3, "mean_absolute_difference_in_changes_between_members_as_percent_of_their_mean_size": 14.4}, "r²SCAN-D4 against ωB97M-V": {"on_each_member's_sign": {"agree": 7, "disagree": 0}, "on_each_pair's_order": {"agree": 20, "disagree": 0, "too_close_to_tell": 1}, "mean_difference": -0.117, "mean_absolute_difference_as_percent_of_the_mean_size": 3.3, "mean_absolute_difference_in_changes_between_members_as_percent_of_their_mean_size": 15.7}, "B2GP-PLYP-D3(BJ) against ωB97M-V": {"on_each_member's_sign": {"agree": 7, "disagree": 0}, "on_each_pair's_order": {"agree": 20, "disagree": 0, "too_close_to_tell": 1}, "mean_difference": 0.0471, "mean_absolute_difference_as_percent_of_the_mean_size": 1.6, "mean_absolute_difference_in_changes_between_members_as_percent_of_their_mean_size": 16.6}, "CCSD(T) against ωB97M-V": {"on_each_member's_sign": {"agree": 5, "disagree": 0}, "on_each_pair's_order": {"agree": 10, "disagree": 0}, "mean_difference": -0.042, "mean_absolute_difference_as_percent_of_the_mean_size": 1.2, "mean_absolute_difference_in_changes_between_members_as_percent_of_their_mean_size": 3.6}}}, {"quantity": "the threshold at 0 K of dissociative ionisation, in eV", "methods_and_checks": ["A threshold is the least energy that an electron has to bring for the parts at rest, with no barrier or resonance calculated, and a negative one means that the step gives out energy. Single points in PySCF, in a triple-zeta basis with diffuse functions (quadruple zeta for CCSD(T)), on ωB97X-D3(BJ) structures, with a shared spin–orbit shift and, unless the value is vertical, zero-point energy. A member may never have been made. Each ion has the lowest form that any start reached. Other isomers weren't searched for, and may lie lower. The check that follows covers only the members that are marked as within it. On 16 measured thresholds of dissociative ionisation (of halomethanes, three hydrides and three carbonyls), ωB97M-V is off by a mean of 0.25 eV (2.1%), which passes the limit of 3% that was set beforehand, as do its trends."], "members": [{"member": "e⁻ + Hacac → CH3C(OH)CHCO⁺ + CH3 + 2 e⁻", "note": "It's within the check.", "ωB97M-V": 9.97, "PBE0-D3(BJ)": 10.04, "r²SCAN-D4": 9.85, "B2GP-PLYP-D3(BJ)": 9.9, "CCSD(T)": 10.05}, {"member": "e⁻ + Htfac → CF3C(OH)CHCO⁺ + CH3 + 2 e⁻", "note": "It's within the check.", "ωB97M-V": 10.69, "PBE0-D3(BJ)": 10.74, "r²SCAN-D4": 10.54, "B2GP-PLYP-D3(BJ)": 10.62}, {"member": "e⁻ + Hthd → (CH3)2CC(OH)CHC(O)C(CH3)3⁺ (rearranged) + CH3 + 2 e⁻", "note": "(CH3)2CC(OH)CHC(O)C(CH3)3⁺ has 1 new C–O contact at a bonding distance (1.46 Å). So this value isn't comparable with an intact ion's.", "ωB97M-V": 8.8, "PBE0-D3(BJ)": 8.72, "r²SCAN-D4": 8.62, "B2GP-PLYP-D3(BJ)": 8.77}, {"member": "e⁻ + Hacnac → CH3C(O)CHC(CH3)NH⁺ (rearranged) + CH3 + 2 e⁻", "note": "CH3C(O)CHC(CH3)NH⁺ has 1 new C–N contact at a bonding distance (1.48 Å). So this value isn't comparable with an intact ion's.", "ωB97M-V": 10.9, "PBE0-D3(BJ)": 10.96, "r²SCAN-D4": 10.88, "B2GP-PLYP-D3(BJ)": 10.95, "CCSD(T)": 10.96}, {"member": "e⁻ + Hacnac → CH3NHC(CH3)CHCO⁺ + CH3 + 2 e⁻", "note": "It's within the check.", "ωB97M-V": 9.09, "PBE0-D3(BJ)": 9.13, "r²SCAN-D4": 8.93, "B2GP-PLYP-D3(BJ)": 9.0, "CCSD(T)": 9.13}, {"member": "e⁻ + Hnacnac → CH3NC(CH3)CHC(CH3)NH⁺ (rearranged) + CH3 + 2 e⁻", "note": "CH3NC(CH3)CHC(CH3)NH⁺ has 1 new N–N contact at a bonding distance (1.35 Å). So this value isn't comparable with an intact ion's.", "ωB97M-V": 7.79, "PBE0-D3(BJ)": 7.7, "r²SCAN-D4": 7.66, "B2GP-PLYP-D3(BJ)": 7.75, "CCSD(T)": 7.88}, {"member": "e⁻ + Hnacnac → CH3NHCCHC(CH3)NCH3⁺ + CH3 + 2 e⁻", "note": "It's within the check.", "ωB97M-V": 10.08, "PBE0-D3(BJ)": 10.17, "r²SCAN-D4": 10.0, "B2GP-PLYP-D3(BJ)": 10.05, "CCSD(T)": 10.1}], "agreement": {"margin": 0.05, "all methods": {"on_each_member's_sign": {"agree": 7, "disagree": 0}, "on_each_pair's_order": {"agree": 20, "disagree": 0, "too_close_to_tell": 1}}, "PBE0-D3(BJ) against ωB97M-V": {"on_each_member's_sign": {"agree": 7, "disagree": 0}, "on_each_pair's_order": {"agree": 21, "disagree": 0}, "mean_difference": 0.02, "mean_absolute_difference_as_percent_of_the_mean_size": 0.7, "mean_absolute_difference_in_changes_between_members_as_percent_of_their_mean_size": 6.1}, "r²SCAN-D4 against ωB97M-V": {"on_each_member's_sign": {"agree": 7, "disagree": 0}, "on_each_pair's_order": {"agree": 21, "disagree": 0}, "mean_difference": -0.12, "mean_absolute_difference_as_percent_of_the_mean_size": 1.2, "mean_absolute_difference_in_changes_between_members_as_percent_of_their_mean_size": 4.8}, "B2GP-PLYP-D3(BJ) against ωB97M-V": {"on_each_member's_sign": {"agree": 7, "disagree": 0}, "on_each_pair's_order": {"agree": 21, "disagree": 0}, "mean_difference": -0.04, "mean_absolute_difference_as_percent_of_the_mean_size": 0.6, "mean_absolute_difference_in_changes_between_members_as_percent_of_their_mean_size": 3.8}, "CCSD(T) against ωB97M-V": {"on_each_member's_sign": {"agree": 5, "disagree": 0}, "on_each_pair's_order": {"agree": 9, "disagree": 0, "too_close_to_tell": 1}, "mean_difference": 0.058, "mean_absolute_difference_as_percent_of_the_mean_size": 0.6, "mean_absolute_difference_in_changes_between_members_as_percent_of_their_mean_size": 2.5}}}, {"quantity": "the threshold at 0 K of dissociative attachment, with the electron on what remains, in eV", "methods_and_checks": ["A threshold is the least energy that an electron has to bring for the parts at rest, with no barrier or resonance calculated, and a negative one means that the step gives out energy. Single points in PySCF, in a triple-zeta basis with diffuse functions (quadruple zeta for CCSD(T)), on ωB97X-D3(BJ) structures, with a shared spin–orbit shift and, unless the value is vertical, zero-point energy. A member may never have been made. Each ion has the lowest form that any start reached. Other isomers weren't searched for, and may lie lower. Thresholds of attachment aren't checked against measurements."], "members": [{"member": "e⁻ + Hacac → CH3C(OH)CHCO⁻ (rearranged) + CH3", "note": "CH3C(OH)CHCO⁻ has 1 stretched or broken O–H bond (2.57 Å) and 1 new C–H contact at a bonding distance (1.11 Å). So this value isn't comparable with an intact ion's.", "ωB97M-V": 1.02, "PBE0-D3(BJ)": 1.02, "r²SCAN-D4": 0.8, "B2GP-PLYP-D3(BJ)": 0.89, "CCSD(T)": 0.97}, {"member": "e⁻ + Htfac → CF3C(OH)CHCO⁻ (rearranged) + CH3", "note": "CF3C(OH)CHCO⁻ has 1 stretched or broken O–H bond (2.59 Å) and 1 new C–H contact at a bonding distance (1.11 Å). So this value isn't comparable with an intact ion's.", "ωB97M-V": 0.34, "PBE0-D3(BJ)": 0.33, "r²SCAN-D4": 0.1, "B2GP-PLYP-D3(BJ)": 0.2}, {"member": "e⁻ + Hthd → (CH3)2CC(OH)CHC(O)C(CH3)3⁻ + CH3", "ωB97M-V": 1.3, "PBE0-D3(BJ)": 1.19, "r²SCAN-D4": 0.98, "B2GP-PLYP-D3(BJ)": 1.19}, {"member": "e⁻ + Hacnac → CH3C(O)CHC(CH3)NH⁻ + CH3", "ωB97M-V": 1.03, "PBE0-D3(BJ)": 1.09, "r²SCAN-D4": 0.84, "B2GP-PLYP-D3(BJ)": 0.95, "CCSD(T)": 0.91}, {"member": "e⁻ + Hacnac → CH3NHC(CH3)CHCO⁻ + CH3", "note": "The methods disagree on the spin of CH3NHC(CH3)CHCO⁻: the triplet is lower in r²SCAN-D4, by up to 0.03 eV. The relaxed CH3NHC(CH3)CHCO⁻ is taken as the singlet in every method.", "ωB97M-V": 3.6, "PBE0-D3(BJ)": 3.75, "r²SCAN-D4": 3.53, "B2GP-PLYP-D3(BJ)": 3.61, "CCSD(T)": 3.47}, {"member": "e⁻ + Hnacnac → CH3NC(CH3)CHC(CH3)NH⁻ + CH3", "ωB97M-V": 1.29, "PBE0-D3(BJ)": 1.34, "r²SCAN-D4": 1.06, "B2GP-PLYP-D3(BJ)": 1.22, "CCSD(T)": 1.19}, {"member": "e⁻ + Hnacnac → CH3NHCCHC(CH3)NCH3⁻ + CH3", "ωB97M-V": 2.98, "PBE0-D3(BJ)": 3.06, "r²SCAN-D4": 2.83, "B2GP-PLYP-D3(BJ)": 2.99, "CCSD(T)": 2.95}], "agreement": {"margin": 0.05, "all methods": {"on_each_member's_sign": {"agree": 7, "disagree": 0}, "on_each_pair's_order": {"agree": 19, "disagree": 1, "too_close_to_tell": 1}}, "PBE0-D3(BJ) against ωB97M-V": {"on_each_member's_sign": {"agree": 7, "disagree": 0}, "on_each_pair's_order": {"agree": 19, "disagree": 0, "too_close_to_tell": 2}, "mean_difference": 0.0314, "mean_absolute_difference_as_percent_of_the_mean_size": 4.0, "mean_absolute_difference_in_changes_between_members_as_percent_of_their_mean_size": 7.3}, "r²SCAN-D4 against ωB97M-V": {"on_each_member's_sign": {"agree": 7, "disagree": 0}, "on_each_pair's_order": {"agree": 19, "disagree": 0, "too_close_to_tell": 2}, "mean_difference": -0.203, "mean_absolute_difference_as_percent_of_the_mean_size": 12.3, "mean_absolute_difference_in_changes_between_members_as_percent_of_their_mean_size": 6.9}, "B2GP-PLYP-D3(BJ) against ωB97M-V": {"on_each_member's_sign": {"agree": 7, "disagree": 0}, "on_each_pair's_order": {"agree": 19, "disagree": 0, "too_close_to_tell": 2}, "mean_difference": -0.0729, "mean_absolute_difference_as_percent_of_the_mean_size": 4.8, "mean_absolute_difference_in_changes_between_members_as_percent_of_their_mean_size": 5.5}, "CCSD(T) against ωB97M-V": {"on_each_member's_sign": {"agree": 5, "disagree": 0}, "on_each_pair's_order": {"agree": 9, "disagree": 0, "too_close_to_tell": 1}, "mean_difference": -0.086, "mean_absolute_difference_as_percent_of_the_mean_size": 4.3, "mean_absolute_difference_in_changes_between_members_as_percent_of_their_mean_size": 3.8}}}]}